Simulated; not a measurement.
{"formula": "Sc2Se", "space_group": "Pnma", "property": "Bader charges", "method": {"name": "r²SCAN, with Bader's analysis of the density", "program": "our DFT code", "known_error": "In our tests on over 100 crystals, our DFT code's and VASP's mean charges of an element differed by 0.01 e in the median, and by about 0.3 e at most, in perchlorates, where our DFT code's match a calculation with all the electrons."}, "notes": ["Sites are numbered by element in the order of the structure's list, and are given only where an element's atoms differ by 0.05 e or more.", "A Bader charge is not an oxidation state: in a salt it's usually smaller, and in an alloy it also counts how the atoms share the space.", "Our own script averages the atoms' charges, and gives any maximum of the density on a bond between two like atoms of a non-metal or metalloid to those atoms."], "caution": "Some of these results are doubtful; see the notes after them.", "values": {"mean_charges_e": null}, "structure": {"cell": {"a": 7.28, "b": 3.571, "c": 9.453}, "sites": [["Sc", "4c", 0.0106, 0.25, 0.174], ["Sc", "4c", 0.3365, 0.25, 0.9484], ["Se", "4c", 0.1934, 0.25, 0.6707]], "relaxed_in": "r²SCAN", "starting_structure": "a calculated one from the Alexandria database"}, "ground_state": {"method": "r²SCAN", "program": "our DFT code", "energy_above_hull_meV_per_atom": 89, "magnetic_order": "ferromagnetic", "kind_of_order_is_decided_in_this_method": false}, "notes_on_the_results": {"notes": ["A run for this analysis departs from the ground state's: a moment differs by 0.39 μB. So one of the two isn't converged, or they are in different states. For that reason its figures, which follow, don't count as the crystal's values.", "Bader charges, in e, as each element's mean: Sc +0.90 and Se −1.80.", "Where an element's atoms differ, their charges by site are: Sc1 +1.14 and Sc2 +0.66.", "The atoms' regions have mean volumes, in Å³, of: Sc 16.9 and Se 27.7.", "The remaining notes are on the crystal's structure and ground state.", "Another structure of this formula, one built by analogy with a form of Sc₂Te, in space group Pnma too but with its atoms arranged differently, lies 63 meV per atom below the crystal.", "The magnetic order is undecided, since the lowest states are too close to rank with confidence. DFT often gives a metal weak moments that the real one lacks, so this one's may not be real."]}, "run_times": {"this_property": ["Our DFT code, r²SCAN single point with Bader charges (12 atoms, 360 k-points, spin-polarised): 47 s on 16 vCPUs (AMD EPYC)."]}}